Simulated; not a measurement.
{"formula": "Ba3(PO4)2", "space_group": "R-3m", "property": "point defect", "of": {"defect": "N on O's site", "site": ["O", "18h", 0.1501, 0.8499, 0.5674]}, "method": {"name": "HSE06 supercell at one k-point, with the atoms held where r²SCAN left them after a search in PBEsol, and corrected for its size", "program": "VASP 6.6.1, with our DFT code for the band gap and the permittivities, and pydefect 0.10.1 for the correction", "known_error": "Only two deep acceptors' levels were checked, which were 0.06 and 0.13 eV deeper than measured."}, "notes": ["Charges from +1 to −1 were calculated, in a supercell of 52 atoms whose images lie 9.6 Å apart. There, at one mean-value k-point, away from Γ, VASP relaxed twelve defect structures with PBEsol, and then, with r²SCAN, the best at each charge that the defect held. A relaxation stops, often at its first step in the second functional, once it is predicted to gain under 4 meV more in the first or 8 meV in the second, and that gain is counted. One that runs out of steps may have up to 50 meV left. The size correction (after Kumagai and Oba) uses a static permittivity of 9.8 to 15.7 by axis. Of two sites it is on the one that is lowest at a charge of −1, by 0.09 eV in PBEsol. Its other charges were started only there, and on another site its levels may differ.", "Each charge's spin was chosen at a k-point that splits degenerate levels, and in PBEsol unless another came close there, so a higher one may be the true one. Only the nearest neighbours are listed, so longer bonds may be left out.", "The remaining notes are on the crystal's structure and ground state.", "The gap in r²SCAN is typically 20 to 30% too narrow, by our tests."], "caution": "Some of these results are doubtful; see the notes after them.", "values": {"host_band_gap_eV": 7.0, "stable_charges": [1, 0, -1], "transition_levels": [{"charges": "+1/0", "above_valence_band_eV": 1.17, "below_conduction_band_eV": 5.83}, {"charges": "0/-1", "above_valence_band_eV": 2.76, "below_conduction_band_eV": 4.24}]}, "structure": {"cell": {"a": 5.613, "c": 21.063}, "sites": [["Ba", "3a", 0, 0, 0], ["Ba", "6c", 0, 0, 0.2088], ["P", "6c", 0, 0, 0.4075], ["O", "6c", 0, 0, 0.3345], ["O", "18h", 0.1501, 0.8499, 0.5674]], "relaxed_in": "r²SCAN", "starting_structure": "a measured one from the Crystallography Open Database"}, "ground_state": {"method": "r²SCAN", "program": "our DFT code", "energy_above_hull_meV_per_atom": 0, "magnetic_order": "none"}, "notes_on_the_results": {"notes": ["VASP then ran HSE06 on three of the defect's structures and on the perfect cell, with the atoms held. Those are the states that were stable in r²SCAN or might become so, and the hybrid hasn't tested any other charge. The valence-band top is the perfect cell's highest level, moved by r²SCAN's step from its k-point to the true top, and the gap of 7.0 eV is HSE06's by our DFT code.", "As the Fermi level rises through the gap, the defect's charge goes from +1 to 0, then −1. (+1/0) lies 1.17 eV above the valence-band top and 5.83 eV below the conduction-band bottom. (0/−1) lies 2.76 eV above the valence-band top and 4.24 eV below the conduction-band bottom.", "Counting from the valence-band top, the study from r²SCAN's energies, in the same gap, has (+1/0) at 1.24 eV; (0/−1) at 2.82 eV.", "At a charge of −1, it has 1 P at 1.57 Å, where O had 1 P at 1.55 Å. At a charge of 0, with one unpaired electron and 76% of the atoms' spin on one N, it has 1 P at 1.63 Å, where O had 1 P at 1.55 Å. At a charge of +1, with two unpaired electrons and 75% of the atoms' spin on one N, it has 1 P at 1.68 Å, where O had 1 P at 1.55 Å.", "HSE06 often makes so wide a gap too narrow, by a few tenths of an eV or, in the widest, by over 2 eV, so levels may lie further from one edge or both than is given, and one just inside the true gap may be missed."]}, "run_times": {"this_property": ["Our DFT code, r²SCAN single point (13 atoms, 4×4×4 k-mesh): 9 s on 4 vCPUs (AMD EPYC).", "Our DFT code, HSE06 single point with band energies (13 atoms, 36 k-points, bands at 4 k-points): 43 s on 16 vCPUs (AMD EPYC).", "Our DFT code, r²SCAN single point with band energies (13 atoms, 108 k-points, bands at 4 k-points): 7 s on 4 vCPUs (AMD EPYC).", "Our DFT code, r²SCAN DFPT Γ-point phonons, permittivity and Born charges with their ground state (13 atoms, 4×4×4 k-mesh, further k-points of its own for the field's response): 19 s on 16 vCPUs (AMD EPYC).", "pydefect, finite-size charge corrections, 13 runs: 2 to 3 s each on 4 vCPUs (AMD EPYC), summing to 29 s.", "Its runs, timed or not, include those on the perfect crystal, and the semilocal search for the defect's structures."]}}